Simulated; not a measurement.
{"material": "amorphous SiO₂/largely crystalline HfO₂ with an oxide layer of 50% Nd and 50% W", "family": "dipole layers between amorphous silica and largely crystalline hafnia", "design": {"dopant": "W", "codopant": "Nd", "share": 50}, "added_cations_1e14_per_cm2": {"Nd": 3.63, "W": 3.63}, "method": "Learned potentials made this structure. NEP89 quenched the two films, and PET-MAD relaxed them, and then, with every mass set to 25 u, melted the middle of the stack at 5000 K, held it at 3200 K for 4.5 ps, cooled it to 1400 K in 9 ps and then to 100 K, and relaxed it. r²SCAN in our DFT code at 500 eV (PAW, Γ point, dipole correction) then relaxed it for up to 12 steps, towards 0.12 eV/Å. Atoms tagged 0 stayed where the potentials put them, and those tagged 2 moved as one body. The undoped stacks' and crystalline oxides' values were calculated beforehand in our DFT code, with the same PAW files. A threshold shift is the vacuum step of a blank, which is the same stack with a layer of HfO₂, less this stack's. The learned potential is poor for open 4f shells, so it melted La in place of Nd, and only the DFT relaxation tells the two apart. There Nd is trivalent, with its 4f electrons held in the core, so their levels are left out of the gap.", "check_against_measurements": "This method missed its check: for six elements, differences between mean shifts were 0.32 V off, where 0.25 was allowed and predicting no change gives 0.44. That supports a large change's direction, and not its size. The other quantities are unchecked. No measured shift was compared for Nd. No measured shift was compared for W.", "limits": "There is no silicon channel, gate metal or fixed charge, and the layer was put at the interface by hand. The potentials have no explicit long-range electrostatics. PET-MAD's energies favour large dipoles more than r²SCAN's do, so it probably exaggerates differences between layers. The slab's free faces can set its gap. The melt's height is fixed by an assumed volume for each oxide, which the added thickness mostly repeats.", "note": "This is one small glass. Its step scatters from glass to glass by 0.6 to 1.2 V, depending on the layer, so only the mean of many is a prediction. A state's shares are as our DFT code divides it among the atoms, and another division would give other shares.", "caution": "Some of these results are doubtful; see the notes after them.", "zero_of_the_shifts": "The blank only adds HfO₂ to HfO₂, which should shift nothing, yet its vacuum step lies 0.26 ± 0.05 V from that of the stack with no layer, for an unknown cause. So the zero of these shifts is unsure by about that much, and those from the blank were mostly more negative than the measured ones.", "threshold_shift_of_all_cells_V": {"mean": -0.322, "standard_error": 0.081, "cells": 128, "mean_from_the_stack_with_no_layer": -0.058}, "r2SCAN": {"vacuum_step_hafnia_less_silica_eV": -1.496, "slab_gap_eV": 2.67, "highest_filled_state_shares": {"O": 0.96, "Si": 0.02, "Hf": 0.0, "W": 0.0, "Nd": 0.02}, "lowest_empty_state_shares": {"O": 0.36, "Si": 0.0, "Hf": 0.08, "W": 0.55, "Nd": 0.0}, "threshold_shift_V": 0.52, "largest_force_left_eV_per_angstrom": 0.106, "dopants": {"Nd": {"effective_coordination_number": 5.4, "oxygen_bond_angstrom": 2.424, "share_of_its_oxygens_on_Si": 0.6, "share_of_its_oxygens_on_Hf": 0.3}, "W": {"effective_coordination_number": 4.36, "oxygen_bond_angstrom": 1.829, "share_of_its_oxygens_on_Si": 0.21, "share_of_its_oxygens_on_Hf": 0.42}}, "Si_O_Si_bridges": 40, "oxygens_on_one_Si": 16, "O_O_bonds": 0}, "structure_from_the_learned_potentials": {"cell_angstrom": [10.5, 10.5, 30.0], "elements": "O O O O O O Si O Si Si Si O O O O O Si Si Si O O O O O O Si Si Si O O O Si O O O O Si O O O O Si O O O O Si Si O O Si Si O O Si O O O O O Si Si Si Si O O O Si O O O Si O O Hf O O Hf O Hf O O O Hf O Hf O O O O Hf O Hf Hf Hf Hf O O O O O O Hf O O O Hf O Hf O O O O Hf O O Hf Hf O O O Hf O O Hf O Hf O O O Hf Hf O O O Hf Hf O O O O Hf O O O W O W W O Nd O O O O O O O Nd Nd Nd O W O O O O O O O", "tags": "10111001101101000101001001100010000101111001000010001111001111100101010121112212222122111221211121121122211112112222121221122112211122122111222111111111111111111111111111", "positions_angstrom": [[7.872, 2.629, 9.84], [5.072, 6.774, 6.467], [4.532, 6.962, 9.839], [4.488, 3.794, 13.306], [4.966, 6.286, 12.657], [7.881, 7.636, 6.13], [1.552, 8.604, 6.472], [6.22, 8.512, 10.788], [3.255, 5.907, 9.682], [4.148, 9.952, 6.305], [7.421, 9.539, 10.895], [1.796, 0.637, 12.381], [2.979, 3.093, 6.374], [2.532, 9.546, 14.645], [3.766, 5.393, 8.197], [9.77, 1.144, 8.562], [4.413, 2.364, 6.606], [4.76, 10.055, 16.799], [8.202, 1.289, 8.965], [1.63, 6.339, 9.682], [1.189, 4.68, 7.956], [5.832, 3.13, 6.298], [7.16, 2.088, 12.305], [2.469, 7.542, 7.337], [9.342, 5.638, 5.409], [10.209, 9.76, 11.377], [3.33, 0.069, 11.824], [9.357, 4.074, 5.855], [6.7, 7.83, 8.322], [0.802, 9.751, 7.336], [0.283, 8.772, 12.542], [0.252, 5.694, 8.817], [4.373, 0.968, 5.758], [9.897, 6.681, 7.817], [2.63, 5.498, 5.874], [7.277, 6.233, 10.233], [3.447, 0.871, 8.759], [7.992, 1.078, 14.419], [0.629, 10.024, 10.058], [7.201, 10.045, 12.428], [5.789, 4.002, 11.06], [7.42, 2.819, 6.578], [1.883, 1.278, 8.576], [2.582, 2.146, 15.061], [0.444, 3.66, 5.768], [4.423, 2.023, 8.194], [1.805, 4.212, 6.499], [0.62, 0.262, 8.575], [2.057, 4.802, 17.117], [3.784, 10.035, 7.897], [9.432, 7.019, 6.276], [6.34, 7.835, 6.744], [4.3, 8.514, 17.229], [9.713, 5.126, 9.862], [6.12, 7.281, 9.756], [3.283, 8.964, 11.909], [8.34, 2.939, 5.169], [7.462, 1.465, 7.511], [0.822, 10.215, 18.919], [3.687, 0.62, 10.342], [6.152, 3.34, 17.331], [7.222, 3.265, 11.185], [4.706, 4.773, 12.066], [3.541, 6.37, 6.922], [8.438, 3.956, 7.254], [7.379, 0.132, 9.715], [2.795, 9.296, 5.6], [8.104, 0.849, 12.867], [5.598, 9.187, 6.18], [8.912, 8.944, 10.776], [0.24, 7.899, 5.733], [8.636, 5.681, 10.95], [7.823, 3.09, 22.812], [3.528, 2.539, 18.999], [2.514, 6.467, 20.56], [8.726, 8.372, 21.101], [7.822, 10.091, 22.813], [3.984, 1.336, 23.31], [8.996, 5.991, 19.114], [1.319, 6.586, 24.405], [7.867, 1.338, 24.77], [10.351, 6.588, 23.011], [10.35, 3.087, 23.013], [7.636, 3.29, 20.635], [2.614, 4.836, 24.781], [1.319, 3.086, 24.405], [1.31, 8.34, 20.403], [6.211, 2.812, 18.864], [6.913, 2.294, 16.395], [7.866, 4.838, 24.768], [6.574, 3.085, 24.399], [5.877, 10.342, 18.0], [9.236, 4.837, 23.297], [2.615, 3.123, 20.711], [0.169, 4.643, 18.382], [7.883, 10.206, 20.693], [0.173, 1.336, 24.825], [1.294, 4.528, 20.102], [7.915, 6.644, 13.938], [5.427, 1.335, 24.831], [9.453, 6.688, 11.892], [6.613, 1.477, 20.879], [1.32, 10.085, 24.405], [0.172, 4.837, 24.827], [2.573, 6.589, 22.823], [9.395, 5.578, 16.817], [2.869, 6.709, 16.983], [9.012, 4.814, 21.287], [5.129, 1.117, 19.586], [10.349, 10.086, 23.014], [8.656, 0.317, 18.832], [3.798, 1.305, 21.212], [5.097, 10.086, 23.018], [6.573, 6.585, 24.398], [2.614, 1.339, 24.782], [5.426, 8.335, 24.83], [4.953, 8.357, 19.261], [9.237, 1.336, 23.298], [1.28, 1.497, 20.663], [2.572, 3.09, 22.822], [7.824, 6.59, 22.812], [7.844, 6.41, 20.739], [6.8, 4.898, 17.335], [2.614, 8.338, 24.779], [3.986, 8.336, 23.308], [6.547, 4.906, 20.66], [2.821, 2.764, 17.079], [5.426, 4.836, 24.83], [7.866, 8.337, 24.767], [6.771, 7.206, 19.023], [2.27, 10.202, 20.699], [10.182, 1.536, 19.334], [0.172, 8.335, 24.827], [5.098, 3.086, 23.018], [9.425, 8.298, 17.967], [6.574, 10.085, 24.4], [9.237, 8.336, 23.297], [7.291, 7.578, 16.422], [9.156, 1.361, 21.149], [3.828, 8.06, 21.062], [5.098, 6.585, 23.016], [3.984, 4.836, 23.309], [2.572, 10.092, 22.823], [3.618, 4.854, 21.19], [1.563, 8.309, 17.009], [0.579, 8.414, 18.511], [1.079, 6.584, 18.776], [7.904, 6.33, 17.545], [9.459, 7.531, 13.642], [6.042, 9.59, 20.399], [5.355, 2.053, 14.399], [9.51, 0.632, 12.04], [0.339, 6.788, 14.446], [3.704, 6.656, 18.884], [4.212, 0.696, 13.009], [3.767, 0.824, 16.839], [3.652, 10.047, 19.337], [0.293, 0.631, 14.923], [5.841, 7.658, 14.333], [2.435, 7.386, 13.133], [7.97, 10.489, 16.404], [3.65, 6.81, 15.194], [1.88, 0.637, 14.256], [8.238, 4.366, 11.79], [5.676, 9.967, 15.444], [3.388, 4.994, 11.035], [0.86, 2.647, 17.949], [4.666, 3.547, 16.674], [8.949, 8.954, 14.583], [9.164, 3.287, 19.126]]}, "structure_after_r2SCAN": {"cell_angstrom": [10.5, 10.5, 30.0], "elements": "O O O O O O Si O Si Si Si O O O O O Si Si Si O O O O O O Si Si Si O O O Si O O O O Si O O O O Si O O O O Si Si O O Si Si O O Si O O O O O Si Si Si Si O O O Si O O O Si O O Hf O O Hf O Hf O O O Hf O Hf O O O O Hf O Hf Hf Hf Hf O O O O O O Hf O O O Hf O Hf O O O O Hf O O Hf Hf O O O Hf O O Hf O Hf O O O Hf Hf O O O Hf Hf O O O O Hf O O O W O W W O Nd O O O O O O O Nd Nd Nd O W O O O O O O O", "tags": "10111001101101000101001001100010000101111001000010001111001111100101010121112212222122111221211121121122211112112222121221122112211122122111222111111111111111111111111111", "positions_angstrom": [[7.907, 2.624, 9.832], [5.072, 6.774, 6.467], [4.535, 6.963, 9.823], [4.654, 3.717, 13.277], [5.105, 6.229, 12.584], [7.881, 7.636, 6.13], [1.552, 8.604, 6.472], [6.281, 8.465, 10.794], [3.263, 5.902, 9.688], [4.148, 9.952, 6.305], [7.477, 9.502, 10.847], [1.87, 0.524, 12.368], [2.979, 3.093, 6.374], [2.722, 9.33, 14.503], [3.766, 5.393, 8.197], [9.77, 1.144, 8.562], [4.413, 2.364, 6.606], [5.13, 9.855, 16.553], [8.202, 1.289, 8.965], [1.635, 6.316, 9.689], [1.189, 4.68, 7.956], [5.832, 3.13, 6.298], [7.223, 2.043, 12.288], [2.469, 7.542, 7.337], [9.342, 5.638, 5.409], [10.276, 9.678, 11.294], [3.409, -0.009, 11.77], [9.357, 4.074, 5.855], [6.7, 7.83, 8.322], [0.802, 9.751, 7.336], [0.381, 8.67, 12.415], [0.252, 5.694, 8.817], [4.373, 0.968, 5.758], [9.897, 6.681, 7.817], [2.63, 5.498, 5.874], [7.261, 6.169, 10.173], [3.447, 0.871, 8.759], [8.291, 1.027, 14.312], [0.705, 9.962, 10.001], [7.315, 10.021, 12.377], [5.804, 3.936, 10.982], [7.42, 2.819, 6.578], [1.883, 1.278, 8.576], [2.769, 2.014, 14.951], [0.444, 3.66, 5.768], [4.423, 2.023, 8.194], [1.805, 4.212, 6.499], [0.62, 0.262, 8.575], [2.393, 4.618, 16.915], [3.784, 10.035, 7.897], [9.432, 7.019, 6.276], [6.34, 7.835, 6.744], [4.676, 8.322, 17.016], [9.7, 5.049, 9.801], [6.124, 7.257, 9.746], [3.378, 8.898, 11.73], [8.34, 2.939, 5.169], [7.462, 1.465, 7.511], [1.212, 9.993, 18.732], [3.734, 0.656, 10.332], [6.488, 3.169, 17.143], [7.241, 3.23, 11.172], [4.785, 4.716, 12.042], [3.541, 6.37, 6.922], [8.438, 3.956, 7.254], [7.379, 0.122, 9.696], [2.795, 9.296, 5.6], [8.246, 0.811, 12.773], [5.598, 9.187, 6.18], [8.963, 8.911, 10.668], [0.24, 7.899, 5.733], [8.627, 5.629, 10.872], [8.259, 2.865, 22.576], [3.92, 2.29, 18.766], [2.94, 6.24, 20.34], [9.164, 8.154, 20.863], [8.259, 9.866, 22.577], [4.42, 1.112, 23.073], [9.39, 5.748, 18.892], [1.755, 6.361, 24.168], [8.303, 1.114, 24.534], [10.787, 6.363, 22.775], [10.786, 2.862, 22.777], [8.039, 3.079, 20.413], [3.05, 4.611, 24.545], [1.756, 2.861, 24.169], [1.738, 8.126, 20.202], [6.564, 2.655, 18.681], [7.148, 2.059, 16.218], [8.302, 4.613, 24.532], [7.01, 2.86, 24.163], [6.257, 10.159, 17.737], [9.673, 4.612, 23.061], [3.027, 2.904, 20.473], [0.541, 4.436, 18.173], [8.307, 9.981, 20.444], [0.609, 1.111, 24.589], [1.718, 4.323, 19.867], [8.193, 6.399, 13.894], [5.863, 1.11, 24.594], [9.476, 6.676, 11.734], [7.049, 1.248, 20.648], [1.756, 9.86, 24.169], [0.608, 4.612, 24.591], [3.009, 6.365, 22.587], [9.784, 5.413, 16.582], [3.201, 6.533, 16.816], [9.44, 4.592, 21.048], [5.551, 0.903, 19.365], [10.785, 9.861, 22.778], [9.052, 0.112, 18.57], [4.223, 1.091, 20.982], [5.534, 9.861, 22.782], [7.009, 6.36, 24.162], [3.05, 1.114, 24.546], [5.862, 8.11, 24.594], [5.358, 8.14, 19.036], [9.673, 1.112, 23.061], [1.694, 1.295, 20.43], [3.008, 2.866, 22.586], [8.26, 6.365, 22.576], [8.261, 6.187, 20.521], [7.2, 4.692, 17.104], [3.05, 8.114, 24.543], [4.422, 8.111, 23.072], [6.96, 4.692, 20.481], [3.158, 2.623, 16.885], [5.862, 4.611, 24.594], [8.302, 8.113, 24.531], [7.164, 6.972, 18.846], [2.68, 10.003, 20.466], [10.572, 1.318, 19.105], [0.608, 8.11, 24.591], [5.534, 2.861, 22.782], [9.769, 8.056, 17.793], [7.01, 9.86, 24.163], [9.673, 8.111, 23.061], [7.599, 7.401, 16.29], [9.586, 1.12, 20.914], [4.277, 7.833, 20.828], [5.534, 6.36, 22.78], [4.42, 4.611, 23.073], [3.008, 9.867, 22.587], [4.037, 4.629, 20.958], [1.899, 8.127, 16.834], [0.927, 8.199, 18.344], [1.462, 6.384, 18.579], [8.302, 6.134, 17.337], [9.665, 7.376, 13.512], [6.465, 9.395, 20.127], [5.522, 1.92, 14.308], [9.618, 0.586, 11.908], [0.626, 6.657, 14.211], [4.106, 6.435, 18.658], [4.261, 0.587, 12.997], [4.172, 0.646, 16.492], [4.054, 9.841, 19.101], [0.517, 0.404, 14.971], [6.151, 7.432, 14.317], [2.69, 7.335, 13.081], [8.264, 10.318, 16.182], [3.947, 6.682, 15.033], [2.072, 0.453, 14.216], [8.234, 4.352, 11.772], [6.038, 9.705, 15.201], [3.427, 5.007, 11.06], [1.248, 2.456, 17.763], [5.004, 3.417, 16.483], [9.086, 8.786, 14.443], [9.547, 3.064, 18.901]]}, "notes_on_the_results": {"known_limit": "Where our DFT code holds a lanthanide's 4f shell in the core, it uses pslibrary's PAW files with an added f projector. That projector was set by agreement with VASP, so a repeat in VASP isn't wholly independent. "}, "run_times": ["melt and quench of 2 cells with the learned potential PET-MAD, 64 runs (170 atoms): 2,180 to 5,684 s each on 4 vCPUs (AMD EPYC, Intel Xeon).", "r²SCAN relaxation in our DFT code, 128 runs (170 atoms): 143 to 1,262 s each on 16 vCPUs (AMD EPYC, Intel Xeon).", "HSE06 single point in our DFT code, 4 runs (170 atoms): 430 to 771 s each on 16 vCPUs (AMD EPYC, Intel Xeon)."]}